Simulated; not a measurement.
{"series": "Sn on In's site in different crystals, at a charge of +1, as a scatterer of heat", "what_changes": "the host, in order of its own conductivity", "about": "These values are gathered from the members' own records, and the series may have further members that aren't given here. A pair of members is compared in the methods that have both. The methods disagree on it if two put it in opposite orders, each by more than any stated margin, and it's otherwise too close to tell if one is within that margin. Signs are counted likewise. A percentage is null where the mean size is within the margin. Agreement between methods doesn't show that they're right.", "quantities": [{"quantity": "the thermal resistivity that 1e20 defects per cm³ add at 300 K, in m K/kW", "methods_and_checks": ["Each value is from VASP's force constants in that method, our T-matrix for one defect, and phono3py's Boltzmann equation, with our own sum over the three lowest branches. HSE06 and PBEsol take part of their force constants from r²SCAN, so the three aren't independent. Scattering by free carriers is left out, and for dopants that give them the measured added resistivity is typically four times r²SCAN's. For other impurities r²SCAN's is typically off by a factor of 1.6, either way. Both missed our pass mark of 1.5. Defects nearly always lower the conductivity, so the tally of signs says little here."], "members": [{"member": "In2O3", "note": "It's at 8a (0, 0, 0).", "r²SCAN": 1.13, "HSE06": 1.02, "PBEsol": 1.1}, {"member": "ordered InGaZnO4", "r²SCAN": 1.01, "HSE06": 1.04, "PBEsol": 1.16}, {"member": "InAs", "r²SCAN": 3.4, "HSE06": 2.64, "PBEsol": 4.29}, {"member": "InP", "r²SCAN": 3.39, "HSE06": 2.76, "PBEsol": 3.87}, {"member": "InN", "r²SCAN": 1.9, "HSE06": 1.81, "PBEsol": 1.83}], "agreement": {"all methods": {"on_each_member's_sign": {"agree": 5, "disagree": 0}, "on_each_pair's_order": {"agree": 8, "disagree": 2}}, "HSE06 against r²SCAN": {"on_each_member's_sign": {"agree": 5, "disagree": 0}, "on_each_pair's_order": {"agree": 8, "disagree": 2}, "mean_difference": -0.312, "mean_absolute_difference_as_percent_of_the_mean_size": 15.0, "mean_absolute_difference_in_changes_between_members_as_percent_of_their_mean_size": 30.1}, "PBEsol against r²SCAN": {"on_each_member's_sign": {"agree": 5, "disagree": 0}, "on_each_pair's_order": {"agree": 9, "disagree": 1}, "mean_difference": 0.284, "mean_absolute_difference_as_percent_of_the_mean_size": 15.0, "mean_absolute_difference_in_changes_between_members_as_percent_of_their_mean_size": 34.5}}}, {"quantity": "the fall in the conductivity, as a mean over directions, at 300 K with 1e20 defects per cm³, in per cent", "methods_and_checks": ["Each value is from VASP's force constants in that method, our T-matrix for one defect, and phono3py's Boltzmann equation, with our own sum over the three lowest branches. HSE06 and PBEsol take part of their force constants from r²SCAN, so the three aren't independent. Scattering by free carriers is left out, and for dopants that give them the measured added resistivity is typically four times r²SCAN's. For other impurities r²SCAN's is typically off by a factor of 1.6, either way. Both missed our pass mark of 1.5. Defects nearly always lower the conductivity, so the tally of signs says little here."], "members": [{"member": "In2O3", "note": "It's at 8a (0, 0, 0).", "r²SCAN": 1.4, "HSE06": 1.2, "PBEsol": 1.3}, {"member": "ordered InGaZnO4", "r²SCAN": 2.4, "HSE06": 2.6, "PBEsol": 2.6}, {"member": "InAs", "r²SCAN": 7.9, "HSE06": 7.0, "PBEsol": 8.5}, {"member": "InP", "r²SCAN": 17.7, "HSE06": 16.2, "PBEsol": 16.9}, {"member": "InN", "r²SCAN": 17.8, "HSE06": 18.8, "PBEsol": 16.6}], "agreement": {"margin": 1.0, "all methods": {"on_each_member's_sign": {"agree": 5, "disagree": 0}, "on_each_pair's_order": {"agree": 8, "disagree": 0, "too_close_to_tell": 2}}, "HSE06 against r²SCAN": {"on_each_member's_sign": {"agree": 5, "disagree": 0}, "on_each_pair's_order": {"agree": 8, "disagree": 0, "too_close_to_tell": 2}, "mean_difference": -0.28, "mean_absolute_difference_as_percent_of_the_mean_size": 8.1, "mean_absolute_difference_in_changes_between_members_as_percent_of_their_mean_size": 12.7}, "PBEsol against r²SCAN": {"on_each_member's_sign": {"agree": 5, "disagree": 0}, "on_each_pair's_order": {"agree": 8, "disagree": 0, "too_close_to_tell": 2}, "mean_difference": -0.26, "mean_absolute_difference_as_percent_of_the_mean_size": 6.1, "mean_absolute_difference_in_changes_between_members_as_percent_of_their_mean_size": 9.6}}}, {"quantity": "the guest's mean stiffness against being moved alone, as a change in per cent from that of the atom that it replaces", "methods_and_checks": ["Each value is from VASP's force constants in that method, our T-matrix for one defect, and phono3py's Boltzmann equation, with our own sum over the three lowest branches. HSE06 and PBEsol take part of their force constants from r²SCAN, so the three aren't independent. Scattering by free carriers is left out, and for dopants that give them the measured added resistivity is typically four times r²SCAN's. For other impurities r²SCAN's is typically off by a factor of 1.6, either way. Both missed our pass mark of 1.5."], "members": [{"member": "In2O3", "note": "It's at 8a (0, 0, 0).", "r²SCAN": 48.0, "HSE06": 48.0, "PBEsol": 44.0}, {"member": "ordered InGaZnO4", "r²SCAN": 46.0, "HSE06": 47.0, "PBEsol": 43.0}, {"member": "InAs", "r²SCAN": 18.0, "HSE06": 20.0, "PBEsol": 16.0}, {"member": "InP", "r²SCAN": 18.0, "HSE06": 21.0, "PBEsol": 17.0}, {"member": "InN", "r²SCAN": 43.0, "HSE06": 43.0, "PBEsol": 40.0}], "agreement": {"margin": 2.0, "all methods": {"on_each_member's_sign": {"agree": 5, "disagree": 0}, "on_each_pair's_order": {"agree": 8, "disagree": 0, "too_close_to_tell": 2}}, "HSE06 against r²SCAN": {"on_each_member's_sign": {"agree": 5, "disagree": 0}, "on_each_pair's_order": {"agree": 8, "disagree": 0, "too_close_to_tell": 2}, "mean_difference": 1.2, "mean_absolute_difference_as_percent_of_the_mean_size": 3.5, "mean_absolute_difference_in_changes_between_members_as_percent_of_their_mean_size": 9.1}, "PBEsol against r²SCAN": {"on_each_member's_sign": {"agree": 5, "disagree": 0}, "on_each_pair's_order": {"agree": 8, "disagree": 0, "too_close_to_tell": 2}, "mean_difference": -2.6, "mean_absolute_difference_as_percent_of_the_mean_size": 7.5, "mean_absolute_difference_in_changes_between_members_as_percent_of_their_mean_size": 8.0}}}]}